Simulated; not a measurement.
{"formula": "Pt5Se4", "space_group": "P2_1/c", "property": "relaxed structure and ground state", "method": {"name": "revPBE", "program": "dft", "in_general": "The crystal is relaxed with density functional theory in a plane-wave PAW code, using revPBE, a GGA functional, with spin. DFT starts from a learned potential's guess (PET-MAD or PET-OMat) where that lies near the starting structure, and from the starting structure too where the guess goes far. A few collinear magnetic orders are tried wherever a moment survives, and the relaxation keeps the starting symmetry unless such an order lowers it. All this is at 0 K, for perfectly ordered crystals, without zero-point energy, spin–orbit coupling, a Hubbard U or long-range dispersion forces."}, "structure": {"cell": {"a": 6.701, "b": 4.714, "c": 11.338, "beta": 101.59}, "sites": [["Pt", "2a", 0, 0, 0], ["Pt", "4e", 0.2236, 0.1619, 0.6733], ["Pt", "4e", 0.3314, 0.6687, 0.0023], ["Se", "4e", 0.0882, 0.135, 0.3629], ["Se", "4e", 0.4862, 0.5396, 0.3564]], "relaxed_in": "revPBE", "starting_structure": "a measured one from the Crystallography Open Database", "before_relaxation": {"space_group": "P2_1/c", "cell": {"a": 6.577, "b": 4.61, "c": 11.122, "beta": 101.59}, "sites": [["Pt", "2a", 0, 0, 0], ["Pt", "4e", 0.223, 0.163, 0.674], ["Pt", "4e", 0.331, 0.67, 0.003], ["Se", "4e", 0.089, 0.132, 0.364], ["Se", "4e", 0.491, 0.532, 0.359]]}}, "values": {"volume_Å3_per_atom": 19.49, "density_g_per_cm3": 12.22, "formation_energy_eV_per_atom": -0.261, "band_gap_eV": 0.0, "magnetic_order": "none"}, "measured": ["Measured at an unlisted temperature: a = 6.577 Å, b = 4.610 Å, c = 11.122 Å and β = 101.59° (Matković and Schubert, Journal of the Less Common Metals, 1977; COD 9012387). The relaxed volume is 6.2% larger. In the measured cell, the relaxed fractional coordinates put every atom within 0.06 Å of its measured place."], "notes_on_the_results": {"notes": ["Relaxed Pt₅Se₄: space group P2_1/c, 18 atoms in the primitive cell, 19.49 Å³ per atom, 12.22 g/cm³", "Neighbours: Pt1 has 2 Se at 2.47 Å and 4 Pt (2 at 2.71 and 2 at 2.73 Å). Pt2 has 4 Se (2 at 2.48, 1 at 2.62 and 1 at 2.67 Å) and 2 Pt at 2.70 and 2.73 Å [PtSe₄, with angles of 77 to 163°; 1 more Se at 3.46 Å]. Pt3 has 3 Se (1 at 2.48, 1 at 2.52 and 1 at 2.53 Å) and 3 Pt (1 at 2.70, 1 at 2.71 and 1 at 2.77 Å). Se1 has 4 Pt (1 at 2.47, 2 at 2.48 and 1 at 2.67 Å). Se2 has 4 Pt at 2.48 to 2.62 Å.", "Formation energy: −0.261 eV per atom, from fcc Pt (space group Fm-3m) and trigonal Se (space group P3_121).", "Magnetism: no moments. No lower state came from starting with parallel spins.", "Band gap (revPBE): none, so it is a metal. The density of states at the Fermi level, averaged over about 0.1 eV, is 0.33 per eV per atom."]}, "run_times": {"this_calculation": ["revPBE single point, 2 runs (18 atoms): 16 s (96 k-points, light settings) and 18 s (32 k-points, spin-polarised) on 4 vCPUs (AMD EPYC).", "revPBE single point, 3 runs (18 atoms): from 9 s (96 k-points, spin-polarised, light settings) to 24 s (288 k-points) on 16 vCPUs (AMD EPYC), summing to 51 s.", "revPBE relaxation (18 atoms, 120 k-points, 6 steps): 29 s on 16 vCPUs (AMD EPYC).", "revPBE single point with band energies (18 atoms, 144 k-points, bands at 200 k-points): 23 s on 16 vCPUs (AMD EPYC).", "Together these used 30 vCPU-minutes."]}}